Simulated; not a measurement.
{"fragment": "SiCl2F2", "formula": "SiCl2F2", "face": "NiSi(010)", "about": "Part of a network of reactions for the thermal atomic layer deposition of NiSi on itself. The slab was cut from the crystal at rev-vdW-DF2's lattice (a = 5.156, b = 3.364, c = 5.600 Å), and is 6.7 Å thick, with its lowest 40% of atoms held and Ni and Si outermost. In rev-vdW-DF2 its surface energy is 16% above that of the lowest face that was tried, (111), at chemical potentials midway between those of the film's equilibria with its two neighbouring solids. In rev-vdW-DF2's tests of this slab with Cl, CO and an adatom, a finer k-mesh than the energies' moved an energy of adsorption by up to 0.01 eV (0.9%), a wider cell (where the site was the same) by 0.05 eV (3.9%), and more held layers by 0.03 eV (2.3%), where the percentages are of those energies' mean size. Large adsorbates in the wide cell also shift the top atoms sideways, by up to 0.5 Å, which those tests don't cover. ", "method": "Plane-wave PAW DFT. rev-vdW-DF2 made the structures and vibrations, from starts that learned potentials proposed, and r²SCAN+rVV10, optB88-vdW and RPBE are single points on those structures. optB88-vdW is close kin to rev-vdW-DF2, so their agreement shows little, and RPBE has no dispersion, so it binds large fragments too weakly. A star marks what is adsorbed. Each fragment is alone in its cell on a clean face, where a film that grows is crowded and rough. Energies are electronic, with no zero-point energy unless they say so. The slab is Ni40Si40, with its lowest 32 atoms held, in a cell of 1.16 nm² by 25 Å, with a dipole correction. Its k-mesh is 2×2 shifted for structures and 3×3 shifted for energies, which are extrapolated from a Gaussian smearing of 0.2 eV. Each energy had a search for lower electronic states. rev-vdW-DF2's also tested for a magnet, and the other methods have spin only where it found one. Free molecules and solids were relaxed in rev-vdW-DF2 too, in cells and meshes of their own, and each method has one cutoff for them and the slab. Atoms count as bonded within 1.22 times the sum of their covalent radii plus 0.1 Å, and hollows of different stacking aren't told apart. Wavenumbers are with the slab held still, so by the reduced mass the stretch of a bond to one of its atoms is too low, by up to about half where that atom is much the lighter.", "search": "The learned potential PET-MAD relaxed 112 starts, which were made by bringing the free molecule down onto the face, so a form that lies behind a barrier isn't among them. It then tried 96 changes to the lowest. Another learned potential relaxed 144 more starts. DFT relaxed 5 of the proposed structures.", "known_errors": ["Against 9 binding energies of H, O and small molecules on Ru, Rh and Ir, derived from measurements, the mean absolute error was 0.33 eV (29% of the mean size) in rev-vdW-DF2, 0.49 (43%) in r²SCAN+rVV10, 0.33 (29%) in optB88-vdW and 0.29 (25%) in RPBE. In rev-vdW-DF2, all of them were too strong. RPBE's error is mostly that of NH₃ and two alkanes, which it binds too weakly or not at all. In rev-vdW-DF2, 7 differences between them of over 0.2 eV (0.61 on average) were 25% off, and 100% had the right sign. So rev-vdW-DF2 missed our pass mark (0.2 eV and 25%, with differences under 50% off and 85% right in sign). Trends between faces are barely tested. No measured case had a halogen, a precursor or a large ligand, or was on Mo or a compound.", "A random 75 early fragments were searched again, about three times as hard and from another seed. In rev-vdW-DF2 that found a state over 0.1 eV lower (3% of a mean formation energy) in 6 of them, by at most 0.8 eV. The larger ones among them had had about 50 to 65 starts on PET-MAD, where later ones have 112."], "adsorption_energy_eV": {"reaction": "SiCl2F2(g) → SiCl2F2*", "rev-vdW-DF2": -0.32, "r²SCAN+rVV10": -0.38, "optB88-vdW": -0.41, "RPBE": 0.22, "range": "0.63 eV, 189% of their mean size (0.09 eV without RPBE)", "signs": "differ, but only by RPBE's"}, "formation_energy_eV": {"reaction": "2 HF(g) + SiH4(g) + 2 HCl(g) → SiCl2F2* + 4 H2(g)", "rev-vdW-DF2": -4.45, "r²SCAN+rVV10": -4.8, "optB88-vdW": -4.7, "RPBE": -3.47, "range": "1.33 eV, 31% of their mean size (0.35 eV without RPBE)", "signs": "agree"}, "desorption": {"about": "Whole, by detailed balance with an ideal gas, assuming that every collision sticks with no barrier, on 15 sites a nm². It may react sooner. The adsorbate's atoms vibrate harmonically on a rigid slab, with imaginary modes and those under 50 cm⁻¹ raised to that, which understates the entropy of what is loosely bound.", "°C": [200, 300, 400], "rev-vdW-DF2_zero_point_change_on_adsorbing_eV": 0.02, "free_energy_of_adsorption_at_10_Pa_eV": {"rev-vdW-DF2": [0.88, 1.12, 1.35], "r²SCAN+rVV10": [0.82, 1.05, 1.29], "optB88-vdW": [0.79, 1.02, 1.25]}, "log10_rate_constant_per_s": {"rev-vdW-DF2": [13.2, 13.6, 13.9], "r²SCAN+rVV10": [12.6, 13.1, 13.4], "optB88-vdW": [12.2, 12.8, 13.2], "range": [1.0, 0.8, 0.7]}, "unbound_at_this_structure_or_too_weakly_bound_for_a_rate_in": ["RPBE"]}, "in_rev-vdW-DF2": {"bonded": "no bond to the slab", "bonds_to_the_slab_Å": "none, and the nearest contact is 3.36 Å", "own_bonds_Å": {"F1–Si2": 1.58, "Si2–F3": 1.58, "Si2–Cl4": 2.03, "Si2–Cl5": 2.02}, "bader_charge_e": -0.05, "bader_charges_e": {"F1": -0.85, "Si2": 3.11, "F3": -0.83, "Cl4": -0.74, "Cl5": -0.74}, "work_function_eV": {"clean": 5.01, "with_it": 5.0}, "largest_move_of_a_slab_atom_Å": 0.02, "wavenumbers_cm-1": "7 13 22 32 34 36 162 193 254 291 303 486 612 869 945", "poses_and_their_eV_above_it_on_the_structures_mesh": [["no bond to the slab", 0.0], ["no bond to the slab", 0.06]], "structure_Å": "F1 0.00 0.00 3.49; Si2 1.17 0.99 3.91; F3 1.19 1.06 5.49; Cl4 0.79 2.83 3.16; Cl5 2.94 0.26 3.24"}, "run_times": ["a search for a fragment's poses with the learned potential PET-MAD (85 atoms): 623 s on 16 vCPUs (Intel Xeon).", "relaxations with a learned potential, and not DFT (85 atoms): 19 s on one shared H100.", "rev-vdW-DF2 relaxation of a slab, 6 runs (80 to 85 atoms): 40 to 294 s each on 16 vCPUs (AMD EPYC, Intel Xeon).", "rev-vdW-DF2 single point on a slab, with a search for lower electronic states, 3 runs (80 to 85 atoms): 38 to 571 s each on 16 vCPUs (Intel Xeon).", "r²SCAN+rVV10 single point on a slab, with a search for lower electronic states, 2 runs (80 to 85 atoms): 150 to 477 s each on 16 vCPUs (AMD EPYC, Intel Xeon).", "optB88-vdW single point on a slab, with a search for lower electronic states, 2 runs (80 to 85 atoms): 35 to 66 s each on 16 vCPUs (AMD EPYC, Intel Xeon).", "RPBE single point on a slab, with a search for lower electronic states, 2 runs (80 to 85 atoms): 28 to 43 s each on 16 vCPUs (AMD EPYC).", "rev-vdW-DF2 force constants of an adsorbate by finite differences in the DFT code (85 atoms): 399 s on 16 vCPUs (AMD EPYC)."]}